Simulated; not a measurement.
{"formula": "Ca2AgBiS4", "space_group": "Fmm2", "property": "band gap under pressure", "method": {"name": "r²SCAN, from cells of slightly less and more volume with the shape and atoms relaxed, at 0 K", "program": "dft", "known_error": "In our tests of r²SCAN on nine mostly stiff crystals without moments, the gap's dE/d ln V was on average 1.0 eV from the measured one and its dE/dP 7 meV per GPa, though a soft crystal's error per GPa can be many times that."}, "notes": ["The remaining notes are on the crystal's structure and ground state.", "The ground state's two gaps alone don't show whether spin–orbit coupling has inverted the bands.", "r²SCAN puts Cu's and Ag's filled d levels too high, so such a compound's gap is typically 0.6 to 1.1 eV too narrow, and can close.", "With spin–orbit coupling a gap in r²SCAN is usually too narrow, unless the bands are inverted, so it needn't be nearer the real one than the gap without."], "caution": "Some of these results are doubtful; see the notes after them.", "structure": {"cell": {"a": 8.003, "b": 11.466, "c": 8.03}, "sites": [["Ag", "4a", 0, 0, 0], ["Ca", "8b", 0.25, 0.25, 0.2178], ["Bi", "4a", 0, 0, 0.4846], ["S", "8c", 0, 0.2459, 0.4687], ["S", "8d", 0.2394, 0, 0.7117]], "relaxed_in": "r²SCAN", "starting_structure": "a calculated one from the Alexandria database"}, "values": {"gap_slope_with_pressure_meV_per_GPa": -83.2, "gap_slope_with_log_volume_eV": 4.43, "least_direct_gap_slope_with_log_volume_eV": 4.43, "hydrostatic_bulk_modulus_GPa": 53.2}, "ground_state": {"method": "r²SCAN", "program": "dft", "energy_above_hull_meV_per_atom": 13, "band_gap_eV": 0.94, "band_gap_with_spin_orbit_eV": 0.26, "magnetic_order": "none"}, "notes_on_the_results": {"notes": ["With 2% less and more volume (steps of 0.02 in ln V), and the shape and atoms relaxed, the pressure changes by +1.12 and −1.00 GPa, which is a bulk modulus of 53.2 GPa. Each 1% of volume changes a by 0.29%, b by 0.35% and c by 0.36%.", "The r²SCAN gap changes by −90 meV when squeezed and by +87 meV when stretched, so dE/d ln V is 4.43 eV and dE/dP is −83.2 meV per GPa.", "The gap stays direct, so the least direct gap has nearly the same slope.", "Spin–orbit coupling more than halves the gap in r²SCAN, so these values, which leave it out, may be far off."]}, "run_times": {"this_property": ["r²SCAN relaxation in a fixed cell, 6 runs (8 atoms, 200 k-points): from 9 s (2 steps) to 18 s (5 steps) on 16 vCPUs (AMD EPYC), summing to 86 s.", "r²SCAN single point with band energies, 3 runs (8 atoms): from 19 s (4×4×4 k-mesh, bands at 51 k-points) to 27 s (128 k-points, bands at 51 k-points) on 4 vCPUs (AMD EPYC), summing to 66 s.", "Together these used 27 vCPU-minutes."]}}